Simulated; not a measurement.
{"formula": "Ba3Mn2RuO9", "space_group": "R3m", "property": "infrared spectrum", "method": {"name": "r²SCAN+U (U = 1.7 eV on Mn), from the harmonic vibrations at Γ and the Born charges, with those charges from Berry phases, and with the electronic permittivity in HSE06", "program": "dft", "known_error": "In our tests of r²SCAN on 200 measured infrared and Raman lines of 41 crystals, half of the frequencies were within 1.6% and nine in ten within 7%, soft ones worst, but no intensity was compared with a measurement; none of those tests was on a magnet."}, "notes": ["In our tests HSE06's electronic permittivity was 5% below the measured one in MnO, and 7 to 25% below PBEsol+U's in four oxides.", "By symmetry, the optical modes are 11A1 + 14E, seen in both Raman and infrared spectra; and 3A2, seen in neither.", "Only a few kinds of bond are examined in naming a mode's motion, so it may also stretch others.", "The magnetic order has less symmetry than the atoms, and the modes are averaged over its domains, so any splitting that it causes is left out.", "The lines are at their harmonic, transverse frequencies. Stability away from Γ wasn't calculated. Intensities are areas, averaged over directions and for a mole of the formula as it's written. A relative one has the largest as 100, and is null where symmetry forbids the line. Brackets give the direction of the field that is absorbed. Only the main shares of the kinetic energy are given.", "The remaining notes are on the crystal's structure and ground state.", "r²SCAN+U can choose the wrong magnetic order, or give one to a crystal that really has none."], "caution": "Some of these results are doubtful; see the notes after them.", "structure": {"cell": {"a": 5.711, "c": 21.327}, "sites": [["Ba", "3a", 0, 0, 0], ["Ba", "3a", 0, 0, 0.217], ["Ba", "3a", 0, 0, 0.4371], ["Mn", "3a", 0, 0, 0.7204], ["Mn", "3a", 0, 0, 0.8366], ["Ru", "3a", 0, 0, 0.6014], ["O", "9b", 0.1466, 0.8534, 0.7776], ["O", "9b", 0.1706, 0.8294, 0.5508], ["O", "9b", 0.1831, 0.8169, 0.3302]], "relaxed_in": "r²SCAN+U (U = 1.7 eV on Mn)", "starting_structure": "a calculated one from the Materials Project"}, "values": {"infrared_active_lines": 25, "strongest_line_cm-1": 506, "its_intensity_km_per_mol": 4385, "total_intensity_km_per_mol": 17426, "highest_polar_longitudinal_frequency_cm-1": 740, "lines": [{"frequency_cm-1": 73, "symmetry": "A1 (∥ c)", "relative_intensity": 3, "raman_active": true, "kinetic_energy": "Ba 73%"}, {"frequency_cm-1": 81, "symmetry": "E (⊥ c)", "relative_intensity": 3, "raman_active": true, "kinetic_energy": "Ba 47%, O 45%"}, {"frequency_cm-1": 90, "symmetry": "A1 (∥ c)", "relative_intensity": 2, "raman_active": true, "kinetic_energy": "Ba 92%"}, {"frequency_cm-1": 101, "symmetry": "A1 (∥ c)", "relative_intensity": 3, "raman_active": true, "kinetic_energy": "Ba 80%"}, {"frequency_cm-1": 107, "symmetry": "E (⊥ c)", "relative_intensity": 0, "raman_active": true, "kinetic_energy": "Ba 95%"}, {"frequency_cm-1": 128, "symmetry": "E (⊥ c)", "relative_intensity": 10, "raman_active": true, "kinetic_energy": "Ba 57%, O 39%"}, {"frequency_cm-1": 141, "symmetry": "E (⊥ c)", "relative_intensity": 11, "raman_active": true, "kinetic_energy": "Ba 41%, O 28%, Ru 16%"}, {"frequency_cm-1": 153, "symmetry": "A2", "relative_intensity": null, "raman_active": false, "kinetic_energy": "O 100%"}, {"frequency_cm-1": 210, "symmetry": "E (⊥ c)", "relative_intensity": 23, "raman_active": true, "kinetic_energy": "Ru 43%, O 37%, Mn 16%"}, {"frequency_cm-1": 214, "symmetry": "A2", "relative_intensity": null, "raman_active": false, "kinetic_energy": "O 100%"}, {"frequency_cm-1": 247, "symmetry": "E (⊥ c)", "relative_intensity": 4, "raman_active": true, "kinetic_energy": "Mn 55%, O 44%"}, {"frequency_cm-1": 283, "symmetry": "A2", "relative_intensity": null, "raman_active": false, "kinetic_energy": "O 100%"}, {"frequency_cm-1": 291, "symmetry": "A1 (∥ c)", "relative_intensity": 8, "raman_active": true, "kinetic_energy": "Ru 57%, O 32%"}, {"frequency_cm-1": 292, "symmetry": "E (⊥ c)", "relative_intensity": 8, "raman_active": true, "kinetic_energy": "O 85%"}, {"frequency_cm-1": 324, "symmetry": "A1 (∥ c)", "relative_intensity": 23, "raman_active": true, "kinetic_energy": "O 65%, Mn 34%"}, {"frequency_cm-1": 353, "symmetry": "E (⊥ c)", "relative_intensity": 26, "raman_active": true, "kinetic_energy": "O 88%"}, {"frequency_cm-1": 370, "symmetry": "A1 (∥ c)", "relative_intensity": 43, "raman_active": true, "kinetic_energy": "Mn 54%, O 43%"}, {"frequency_cm-1": 393, "symmetry": "E (⊥ c)", "relative_intensity": 7, "raman_active": true, "kinetic_energy": "O 62%, Mn 26%"}, {"frequency_cm-1": 419, "symmetry": "E (⊥ c)", "relative_intensity": 9, "raman_active": true, "kinetic_energy": "O 94%"}, {"frequency_cm-1": 426, "symmetry": "E (⊥ c)", "relative_intensity": 0, "raman_active": true, "kinetic_energy": "O 96%"}, {"frequency_cm-1": 432, "symmetry": "A1 (∥ c)", "relative_intensity": 60, "raman_active": true, "kinetic_energy": "O 65%, Mn 34%"}, {"frequency_cm-1": 506, "symmetry": "E (⊥ c)", "relative_intensity": 100, "raman_active": true, "kinetic_energy": "O 96%", "motion": "stretches Mn–O and Ru–O"}, {"frequency_cm-1": 537, "symmetry": "E (⊥ c)", "relative_intensity": 8, "raman_active": true, "kinetic_energy": "O 92%", "motion": "stretches Mn–O and Ru–O"}, {"frequency_cm-1": 548, "symmetry": "A1 (∥ c)", "relative_intensity": 2, "raman_active": true, "kinetic_energy": "O 81%", "motion": "stretches Mn–O"}, {"frequency_cm-1": 563, "symmetry": "E (⊥ c)", "relative_intensity": 28, "raman_active": true, "kinetic_energy": "O 74%, Mn 25%", "motion": "stretches Mn–O"}, {"frequency_cm-1": 629, "symmetry": "A1 (∥ c)", "relative_intensity": 4, "raman_active": true, "kinetic_energy": "O 81%, Mn 16%", "motion": "stretches Mn–O"}, {"frequency_cm-1": 642, "symmetry": "A1 (∥ c)", "relative_intensity": 2, "raman_active": true, "kinetic_energy": "O 97%", "motion": "stretches Mn–O"}, {"frequency_cm-1": 706, "symmetry": "A1 (∥ c)", "relative_intensity": 9, "raman_active": true, "kinetic_energy": "O 94%", "motion": "stretches Mn–O and Ru–O"}]}, "ground_state": {"method": "r²SCAN+U", "program": "dft", "energy_above_hull_meV_per_atom": 12, "magnetic_order": "antiferromagnetic", "kind_of_order_is_decided_in_this_method": false}, "notes_on_the_results": {"notes": ["The Born charges, as means over directions and each element's atoms, are 2.96 for Ba, 4.41 for Mn, 4.85 for Ru and −2.51 for O. A line's dipole needn't follow from the mean Born charges, since their principal values run from 1.97 to 6.23 for Mn and from −6.23 to −1.37 for O.", "In this method a strain lowers the structure's energy, so it is mechanically unstable, and these values are for it undistorted.", "The remaining notes are on the crystal's structure and ground state.", "The magnetic order is in doubt, since the runs that ranked the orders may have filled the orbitals differently.", "In its magnetic order, a distortion strains the crystal by up to 0.7% and shifts atoms by up to 0.03 Å, which is averaged out in the structure that is given.", "The crystal has moments on Ru, which has no U, and in our tests on such compounds the gap in r²SCAN+U was typically a third of HSE06's.", "The ground state leaves out spin–orbit coupling, which is strong on Ru, and can change or remove the moments, and with them the order and any gap."]}, "run_times": {"this_property": ["r²SCAN+U finite-difference Γ-point phonons with their ground state (30 atoms, 100 k-points, spin-polarised): 37 min on 16 vCPUs (AMD EPYC).", "r²SCAN+U single point with Berry-phase polarisation, 55 runs (30 atoms, 140 k-points, spin-polarised): 42 s to 4.3 min each on 16 vCPUs, summing to 1.7 h.", "HSE06 single point (30 atoms, 24 k-points, spin-polarised): 11 min on 16 vCPUs (AMD EPYC).", "HSE06 DFPT permittivity and Born charges with their ground state (30 atoms, 24 k-points, further k-points of its own for the field's response, spin-polarised): 12 min on 32 vCPUs (AMD EPYC).", "Together these used 46 vCPU-hours."]}}